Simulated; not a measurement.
{"formula": "Zn3GaAlSe6", "space_group": "R3", "property": "point defect", "of": {"defect": "Ga vacancy"}, "method": {"name": "r²SCAN supercell at one k-point, searched from several starting structures in PBEsol, corrected for its size, and set against HSE06's band edges", "program": "VASP 6.6.1, with our DFT code for the band edges and the permittivity, and pydefect 0.10.1 for the correction", "known_error": "This sort of defect wasn't checked systematically, but donors' levels deeper than 0.1 eV were 0.4 eV from measured ones on average, and anion vacancies' 0.6 eV, and localised holes were up to 0.8 eV too deep; formation energies were 0.5 eV off for Schottky and Frenkel pairs, nearly all in halides, and a like calculation of neutral oxygen vacancies was 0.8 eV off."}, "notes": ["Charges from +3 to −3 were calculated, in a supercell of 55 atoms whose images lie 10.2 Å apart. There, at one mean-value k-point, away from Γ, VASP relaxed 44 defect structures with PBEsol, and then, with r²SCAN, the best at each charge that the defect held. A relaxation stops, often at its first step in the second functional, once it is predicted to gain under 4 meV more in the first or 8 meV in the second, and that gain is counted. One that runs out of steps may have up to 50 meV left. The size correction (after Kumagai and Oba) uses a static permittivity of 9.0 to 9.7 by axis.", "At a charge of −1 or above, the vacancy's holes can bond the anions around it in many ways. So further starting structures brought those anions together, or moved one towards the empty site. The most promising new structures, if any, were also relaxed in r²SCAN, and count where it finds them clearly lower. A still lower one isn't ruled out.", "The remaining notes are on the crystal's structure and ground state.", "The gap in r²SCAN is typically 20 to 30% too narrow, by our tests."], "caution": "Some of these results are doubtful; see the notes after them.", "values": {"host_band_gap_eV": 2.58, "stable_charges": null, "transition_levels": [{"charges": "-1/-2", "above_valence_band_eV": null, "below_conduction_band_eV": null}, {"charges": "-2/-3", "above_valence_band_eV": 1.73, "below_conduction_band_eV": 0.85, "kind": "hole localised at the defect"}], "formation_energy_with_fermi_level_at_valence_band_top_eV": {"+1": 2.13, "-1": null, "-2": 4.29, "-3": 6.01}, "formation_energy_with_fermi_level_in_mid_gap_eV": 1.7, "growth_for_these_energies": {"favours_the_defect": "most", "chemical_potentials_from_elements_at_0_K_eV": {"Ga": -1.85}, "in_equilibrium_with": ["the phases into which the crystal would decompose, in its place", "elemental Se", "solid ZnSe from the Materials Project", "solid ZnGa₂Se₄ from the Materials Project"]}, "opposite_growth": {"chemical_potentials_from_elements_at_0_K_eV": {"Ga": -0.45}, "in_equilibrium_with": ["the phases into which the crystal would decompose, in its place", "solid ZnSe from the Materials Project", "solid ZnGa₂Se₄ from the Materials Project", "solid GaSe from the Materials Project"], "adds_to_formation_energy_eV": 1.4}, "unpaired_electrons": {"-2": 1, "-3": 0}, "capture_of_a_carrier": {"charge_before": -2, "captures": "electron", "zero_phonon_line_eV": 0.85, "relaxation_energy_eV": 0.4, "mean_phonon_energy_meV": 28, "huang_rhys_factor": 14.1, "classical_barrier_to_nonradiative_capture_eV": 0.13, "emission_peak_if_radiative_eV": 0.46, "emission_width_at_300_K_eV": 0.35}}, "structure": {"cell": {"a": 6.867, "c": 19.354}, "sites": [["Zn", "9b", 0.0057, 0.3154, 0], ["Ga", "3a", 0, 0, 0.1647], ["Al", "3a", 0, 0, 0.5006], ["Se", "3a", 0, 0, 0.2907], ["Se", "3a", 0, 0, 0.6261], ["Se", "3a", 0, 0, 0.9478], ["Se", "9b", 0.0005, 0.3363, 0.127]], "relaxed_in": "r²SCAN", "starting_structure": "a calculated one, made by putting other elements into a structure from the Materials Project or the Crystallography Open Database and relaxing it with the learned potential PET-OMat"}, "ground_state": {"method": "r²SCAN", "program": "our DFT code", "energy_above_hull_meV_per_atom": 22, "magnetic_order": "none"}, "notes_on_the_results": {"notes": ["Aligned by the mean electrostatic potential, HSE06's valence-band top lies 0.32 eV below r²SCAN's, and its conduction-band bottom 0.18 eV above r²SCAN's, whose gap is 2.09 eV with the supercell's settings. Unless it is said below, a deep level stays put while those edges move, so its depth changes by that edge's shift.", "At the level (−2/−3) the hole is localised on a pair of Se that were 4.04 Å apart. Its energy is taken from the orbital that it empties, in the distorted cell with that orbital filled, since r²SCAN would spread it out, and moves with the valence-band top from r²SCAN to HSE06.", "At a charge of −3, its 4 nearest Se (at first 2.42 Å away) move about 0.05 Å inwards. At a charge of +1, one Se atom nearby moves 3.1 Å, into the empty site, and then has 3 Se at 2.51 to 2.67 Å. At a charge of −2 the defect has the localised hole. It is shared by two Se, which close from 4.04 to 3.52 Å and hold 46% and 29% of its orbital.", "These energies put the crystal 22 meV per atom above its competing phases of other formulas, which is within the functional's error, so it is taken as level with them, which narrows the chemical potentials' range or fixes them.", "At a charge of −2 the defect can capture an electron from the conduction-band bottom, which frees 0.85 eV. The atoms then move, by 5.3 amu^½ Å in mass-weighted distance, and give 0.40 eV to phonons, so the emission peaks at 0.46 eV. Of that relaxation, 0.09 eV is the correction for the cell's size, mostly for the ions' polarisation beyond it. The motion and its forces are only those within the cell. By the forces that set off that motion, the phonons' mean energy is 28 meV, and so the Huang–Rhys factor is 14. That makes the band 0.25 eV wide at half its height in the cold, and 0.35 eV at 300 K. The two states' parabolas cross 0.13 eV up, which is the classical barrier to capture without light. Any error in HSE06's gap passes into these energies. Stiff modes rule the phonons' mean energy, so the Huang–Rhys factor is a lower bound. In our tests in GaN, this method's emission peaks were 0.15 to 0.9 eV too low.", "These further numbers aren't settled. States at a charge of +2, 0 and −1 aren't counted, since this method can't put a further, loosely held hole on the same footing as the trapped first one. If they are counted, then by r²SCAN's own states, at +3, +2, +1, 0, −1, −2 and −3, without the trapped one, (+2/+1) lies 0.23 eV above the valence-band top, the metastable (0/−1) lies 0.64 eV above the valence-band top, (+1/−1) lies 0.66 eV above the valence-band top and (−1/−2) lies 1.01 eV above the valence-band top.", "Whether a charge more positive than −1 is stable isn't known, since that turns on an energy that this method can't give.", "These numbers aren't settled, and are only for information. The charges that came out stable are +1, −2 and −3. With the Fermi level at the valence-band top, the formation energy came out at 4.04 eV or less at a charge of −1. A bound isn't a run's energy, but that of the next charge with a weakly bound carrier added. Counted from the valence-band top, the runs put the level (+1/−2) at 0.72 eV.", "With the Fermi level less than 0.58 eV below the conduction-band bottom its energy is below zero, so it would form until it had pushed the Fermi level back.", "The size correction reaches 2.2 eV, so the energy at a charge of −3 is less sure. At a charge of +1 it has in effect become Se on Ga's site beside a vacancy of Se. No barrier to that change was calculated, so a plain vacancy may persist, with other levels. Only the nearest neighbours are listed, so longer bonds may be left out. HSE06 often makes so wide a gap too narrow, by a few tenths of an eV or, in the widest, by over 2 eV, so levels may lie further from one edge or both than is given, and one just inside the true gap may be missed. The edges' error also passes into the formation energies of charged states, and of those with a shallow or localised carrier."]}, "run_times": {"this_property": ["Our DFT code, r²SCAN single point (11 atoms, 50 k-points): 6 s on 4 vCPUs (AMD EPYC).", "Our DFT code, HSE06 single point with band energies (11 atoms, 50 k-points, bands at 2 k-points): 2.1 min on 16 vCPUs (Intel Xeon).", "Our DFT code, r²SCAN single point with band energies (11 atoms, 81 k-points, bands at 4 k-points): 8 s on 4 vCPUs (AMD EPYC).", "Our DFT code, r²SCAN DFPT Γ-point phonons, permittivity and Born charges with their ground state (11 atoms, 4×4×4 k-mesh, further k-points of its own for the field's response): 84 s on 16 vCPUs (AMD EPYC).", "pydefect, finite-size charge corrections, 57 runs: 1 to 4 s each on 4 vCPUs, summing to 2.1 min.", "Its runs, timed or not, include those on the perfect crystal, and any on an element, but not those behind its hull of competing phases."]}}